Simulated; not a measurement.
{"formula": "Mg8IrBi2", "space_group": "C2/m", "property": "Mössbauer parameters", "of": {"nucleus": "193Ir"}, "method": {"name": "r²SCAN", "program": "dft", "known_error": "These runs use's own PAW data, which differ from the ground state's."}, "notes": ["Spin–orbit coupling is left out, which can move the gradients at and beside Ir and Bi. In our tests it moved some heavy elements' by next to nothing, and Bi's in Bi₂Se₃ by over half."], "values": {"sites": {"Ir": {"isomer_shift_mm_per_s": 0.78, "quadrupole_splitting_mm_per_s": 0.35, "Vzz_1e21_V_per_m2": 2.28, "asymmetry": 0.1, "Vzz_axis": "along a"}}}, "structure": {"cell": {"a": 23.973, "b": 4.549, "c": 4.627, "beta": 95.58}, "sites": [["Mg", "4i", 0.0573, 0, 0.535], ["Mg", "4i", 0.144, 0, 0.0952], ["Mg", "4i", 0.2509, 0, 0.7793], ["Mg", "4i", 0.4428, 0, 0.9509], ["Ir", "2a", 0, 0, 0], ["Bi", "4i", 0.3456, 0, 0.4112]], "relaxed_in": "r²SCAN", "starting_structure": "a calculated one from the Alexandria database"}, "ground_state": {"method": "r²SCAN", "program": "dft", "energy_above_hull_meV_per_atom": 89, "magnetic_order": "none"}, "notes_on_the_results": {"notes": ["The parameters are for atoms at rest. Velocities are for the γ ray of 73 keV. The splitting has the sign of eQVzz, for the ground level's tabulated quadrupole moment Q of +751 mb (Stone, IAEA, INDC(NDS)-0833, 2021).", "At Ir, a coarser mesh of k-points changes the quadrupole splitting by 0.06 mm/s.", "By Löwdin's projections in the DFT code, Ir's d orbitals hold 8.88 electrons, and dxy + dx²−y² − (dxz + dyz)/2 − dz² is +0.15, with z along the axis of Vzz. These counts move charge from anions to cations, so they compare only between sites with like neighbours, and to about 0.03 electron. A positive imbalance makes Vzz more positive, but uneven p orbitals, which aren't counted, often outweigh it.", "The isomer shift is against Ir metal, from the density at the nucleus by a straight line that is fitted to the measured shifts of 7 sites. So few sites make the known error itself unsure, and five of them are complex ions, which we calculated in salts of our own choice."]}, "run_times": {"this_property": ["r²SCAN single point with electric field gradients (11 atoms, 800 k-points): 3.5 min on 4 vCPUs (Intel Xeon).", "r²SCAN single point with electric field gradients on a coarser k-mesh as a check (11 atoms, 432 k-points): 45 s on 4 vCPUs (Intel Xeon).", "r²SCAN single point (11 atoms, 432 k-points): 17 s on 16 vCPUs (AMD EPYC).", "Together these used 21 vCPU-minutes."]}}